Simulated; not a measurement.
{"material": "amorphous Nb₂Zr₂O₉ on monolayer WSe₂", "family": "amorphous insulators on monolayer channels", "design": {"channel": "WSe2", "host": "Zr", "guest": "Nb", "share": 0.5, "nitrogen": 0}, "what": "one cell of amorphous Nb₂Zr₂O₉", "formula": "Nb16Zr16O72", "method": "Quenched from the melt with the learned potential PET-MAD, which also gave the vibrations, and relaxed with its cell in r²SCAN (our DFT code). The gap with vibrations is from one snapshot, so its difference from the gap at rest is noisy. A gap is at Γ. It passes over one filled level for every 20 anions, and up to as many empty ones that are spread over fewer than ten atoms. The number of empty levels that are passed over is 0 in r²SCAN, 0 in HSE06, and in dielectric-dependent PBE0 0 at rest and 2 in the snapshot. So those four gaps may not all end on the same level. With no empty level passed over in each, and the same filled ones, the gaps would be 3.71, 4.78, 5.43 and 4.87 eV. Our DFT code is version 0.2.0, and VASP is version 6.6.1, in our patched build r10. PET-MAD gives forces in two ways, as the gradient of its energy and by a quicker direct prediction, which needn't agree with it. This cell was quenched with the gradient, and the glasses in the method's own check against measurements with the direct forces. The optical permittivity is from r²SCAN in VASP.", "check_against_measurements": {"summary": "This method failed its check, against 20 barriers for holes by photoemission on MoS₂ and WS₂ of one or more layers. A change of insulator was 1.31 eV off (root mean square), where 0.5 was allowed and predicting no change gives 1.28. The values were 1.0 eV off, and the worst, one each of TiO₂ and ZnO, 2.5 eV. Three changes of channel on silica were 0.95 eV off, against 0.57. Six conduction edges by internal photoemission were from 0.4 eV too low to 1.4 eV too high. These figures are from before hydrogen was tethered to the anions in the melt. The channel's gap, which the barrier for electrons subtracts, is unchecked, as are the density, the permittivity and the bonds.", "properties": {}}, "caveats": ["By our own rule, a cell is partly crystallised if its cations' strongest Bragg peak is over half a perfect crystal's. Glassy ones have 0.15 to 0.4 of it, and some lie between.", "The hybrid's gaps of these glasses can miss those of real films by about 2 eV either way. Silica's is 9.9 eV against a measured 8.9 (Afanas'ev and Stesmans, 2000)."], "quench_ps": 13.8, "partly_crystallised": false, "density_g_cm3": 4.401, "optical_permittivity_zz": 4.211, "gap_ev": {"r2scan": 3.708, "hse06": 4.777, "dielectric_dependent_pbe0": 5.43, "dielectric_dependent_pbe0_with_vibrations": 5.15}, "cations": {"Nb": {"anions_around": 5.562, "median_bond_angstrom": 1.955}, "Zr": {"anions_around": 6.0, "median_bond_angstrom": 2.1}}, "largest_force_left_ev_angstrom": 0.039, "structure_from_learned_potential": {"lattice_angstrom": [[11.588, 0.0, 0.0], [0.0, 11.588, 0.0], [0.0, 0.0, 11.588]], "sites_fractional": [["O", 0.3445, 0.3343, 0.9661], ["O", 0.1978, 0.8551, 0.0934], ["O", 0.5937, 0.905, 0.5435], ["O", 0.246, 0.0154, 0.3481], ["O", 0.6963, 0.217, 0.4311], ["O", 0.0559, 0.3837, 0.597], ["O", 0.1584, 0.8849, 0.5991], ["O", 0.5146, 0.6332, 0.0727], ["Zr", 0.3642, 0.7021, 0.4146], ["O", 0.7868, 0.4252, 0.5047], ["Zr", 0.8505, 0.7367, 0.15], ["O", 0.7293, 0.6964, 0.9105], ["O", 0.0356, 0.1301, 0.2348], ["Zr", 0.4478, 0.8613, 0.6394], ["Zr", 0.1906, 0.489, 0.5547], ["O", 0.1535, 0.1317, 0.5524], ["Nb", 0.7295, 0.1049, 0.024], ["O", 0.7875, 0.1176, 0.1871], ["O", 0.4394, 0.6659, 0.5661], ["O", 0.5463, 0.9447, 0.77], ["Nb", 0.0515, 0.2117, 0.6512], ["Nb", 0.8688, 0.6094, 0.9044], ["Zr", 0.6392, 0.8343, 0.8727], ["O", 0.9229, 0.6221, 0.767], ["O", 0.5818, 0.479, 0.6544], ["O", 0.1051, 0.295, 0.0593], ["Nb", 0.3881, 0.3436, 0.3548], ["O", 0.5512, 0.3766, 0.0446], ["O", 0.3245, 0.7797, 0.7355], ["O", 0.2863, 0.3488, 0.4951], ["Nb", 0.651, 0.0401, 0.4835], ["O", 0.1741, 0.4389, 0.8565], ["O", 0.325, 0.4902, 0.6759], ["O", 0.394, 0.4476, 0.2294], ["O", 0.2537, 0.5531, 0.0518], ["O", 0.7331, 0.3016, 0.7159], ["Nb", 0.1293, 0.4545, 0.0167], ["O", 0.2071, 0.2677, 0.7165], ["O", 0.9316, 0.2288, 0.5366], ["Nb", 0.9354, 0.3809, 0.472], ["O", 0.5493, 0.7209, 0.7536], ["O", 0.7874, 0.4541, 0.8965], ["O", 0.7169, 0.9517, 0.9919], ["Zr", 0.1027, 0.6006, 0.3057], ["Zr", 0.6488, 0.3307, 0.5614], ["Nb", 0.172, 0.9052, 0.4382], ["Nb", 0.0909, 0.2784, 0.222], ["O", 0.4059, 0.0873, 0.9122], ["O", 0.9839, 0.0782, 0.7116], ["O", 0.7798, 0.8994, 0.7789], ["Zr", 0.316, 0.1839, 0.5848], ["O", 0.6064, 0.1469, 0.612], ["Zr", 0.5154, 0.1134, 0.7695], ["Zr", 0.4176, 0.4954, 0.0572], ["O", 0.4225, 0.2645, 0.7226], ["O", 0.9709, 0.2945, 0.7928], ["O", 0.9821, 0.9698, 0.9665], ["O", 0.261, 0.5566, 0.4073], ["O", 0.1074, 0.4647, 0.1998], ["O", 0.9609, 0.6758, 0.2626], ["O", 0.8986, 0.8985, 0.1897], ["O", 0.9619, 0.3317, 0.3223], ["Zr", 0.9106, 0.0211, 0.2934], ["Nb", 0.099, 0.8452, 0.9694], ["O", 0.8234, 0.1216, 0.8738], ["O", 0.3394, 0.0985, 0.1165], ["O", 0.0221, 0.8567, 0.7798], ["O", 0.037, 0.5204, 0.4411], ["O", 0.469, 0.2365, 0.2382], ["Nb", 0.9144, 0.973, 0.8174], ["O", 0.1492, 0.6437, 0.6289], ["O", 0.6782, 0.7955, 0.1789], ["O", 0.7967, 0.0071, 0.4322], ["O", 0.947, 0.7393, 0.0026], ["O", 0.2175, 0.9321, 0.8928], ["O", 0.1929, 0.7589, 0.3593], ["O", 0.7944, 0.2755, 0.0184], ["Zr", 0.651, 0.2115, 0.2658], ["O", 0.4921, 0.8494, 0.9918], ["O", 0.2339, 0.2712, 0.2829], ["Nb", 0.165, 0.7691, 0.7242], ["O", 0.0234, 0.9374, 0.4012], ["Zr", 0.4591, 0.208, 0.0314], ["O", 0.4225, 0.906, 0.1925], ["O", 0.7866, 0.5785, 0.1012], ["O", 0.9906, 0.5159, 0.9911], ["O", 0.6067, 0.1777, 0.9105], ["O", 0.7088, 0.3637, 0.2304], ["Zr", 0.3961, 0.0638, 0.2819], ["Nb", 0.4787, 0.5807, 0.7088], ["Zr", 0.3419, 0.9495, 0.017], ["Nb", 0.3143, 0.3775, 0.8045], ["O", 0.3577, 0.8615, 0.4819], ["Nb", 0.5261, 0.7761, 0.1534], ["O", 0.569, 0.0454, 0.3432], ["O", 0.4307, 0.5078, 0.857], ["O", 0.5882, 0.1177, 0.1137], ["O", 0.1479, 0.7127, 0.8815], ["O", 0.4771, 0.7012, 0.2916], ["Nb", 0.824, 0.2945, 0.8443], ["O", 0.3957, 0.1736, 0.4303], ["Zr", 0.7175, 0.4265, 0.0738], ["O", 0.5182, 0.3774, 0.4425], ["O", 0.3881, 0.0378, 0.6507]]}, "structure_after_r2scan": {"lattice_angstrom": [[11.634, -0.184, 0.033], [-0.184, 11.5, -0.288], [0.033, -0.288, 11.567]], "sites_fractional": [["O", 0.3546, 0.3357, 0.9701], ["O", 0.1993, 0.8639, 0.0876], ["O", 0.5831, 0.897, 0.5254], ["O", 0.2438, 0.9995, 0.3382], ["O", 0.7159, 0.2065, 0.4323], ["O", 0.0721, 0.3685, 0.5899], ["O", 0.1552, 0.8826, 0.6118], ["O", 0.5183, 0.6356, 0.0672], ["Zr", 0.3496, 0.7071, 0.4117], ["O", 0.7988, 0.4065, 0.5387], ["Zr", 0.8451, 0.7447, 0.1589], ["O", 0.7308, 0.7009, 0.9068], ["O", 0.0405, 0.1372, 0.2368], ["Zr", 0.4493, 0.8681, 0.6406], ["Zr", 0.195, 0.4928, 0.557], ["O", 0.1709, 0.1076, 0.5471], ["Nb", 0.7385, 0.1113, 0.0376], ["O", 0.7907, 0.1247, 0.1965], ["O", 0.4268, 0.6554, 0.5574], ["O", 0.5683, 0.9563, 0.7587], ["Nb", 0.0654, 0.1979, 0.6426], ["Nb", 0.8636, 0.6066, 0.9027], ["Zr", 0.6444, 0.8373, 0.8654], ["O", 0.9177, 0.6127, 0.7655], ["O", 0.5706, 0.4742, 0.6391], ["O", 0.104, 0.2995, 0.0592], ["Nb", 0.3876, 0.3451, 0.3547], ["O", 0.554, 0.3818, 0.0548], ["O", 0.3346, 0.7817, 0.7415], ["O", 0.3146, 0.3613, 0.5043], ["Nb", 0.6418, 0.0315, 0.4665], ["O", 0.1761, 0.4233, 0.8647], ["O", 0.3176, 0.4932, 0.6873], ["O", 0.4031, 0.4606, 0.2441], ["O", 0.2576, 0.5517, 0.0581], ["O", 0.6953, 0.2637, 0.7247], ["Nb", 0.1239, 0.4603, 0.0195], ["O", 0.2138, 0.2591, 0.7102], ["O", 0.9559, 0.2044, 0.5172], ["Nb", 0.9403, 0.3669, 0.4801], ["O", 0.5526, 0.7241, 0.7423], ["O", 0.7794, 0.4466, 0.8919], ["O", 0.7185, 0.957, 0.995], ["Zr", 0.079, 0.6059, 0.3243], ["Zr", 0.6467, 0.3201, 0.5613], ["Nb", 0.1635, 0.9191, 0.4524], ["Nb", 0.0872, 0.2883, 0.2211], ["O", 0.4226, 0.0853, 0.9044], ["O", 0.0015, 0.0715, 0.7168], ["O", 0.7894, 0.8958, 0.7765], ["Zr", 0.3319, 0.178, 0.5871], ["O", 0.5747, 0.1461, 0.5839], ["Zr", 0.5381, 0.1264, 0.7675], ["Zr", 0.419, 0.4961, 0.0713], ["O", 0.4292, 0.2683, 0.7299], ["O", 0.9459, 0.2886, 0.7623], ["O", 0.9847, 0.9746, 0.9733], ["O", 0.2444, 0.5573, 0.4051], ["O", 0.0918, 0.4766, 0.2011], ["O", 0.9406, 0.6804, 0.2774], ["O", 0.9075, 0.9073, 0.1932], ["O", 0.9553, 0.334, 0.3227], ["Zr", 0.91, 0.0331, 0.302], ["Nb", 0.0912, 0.8432, 0.9742], ["O", 0.8297, 0.1185, 0.8769], ["O", 0.3363, 0.0978, 0.1028], ["O", 0.0213, 0.8483, 0.7895], ["O", 0.0259, 0.5179, 0.4586], ["O", 0.4557, 0.2387, 0.2296], ["Nb", 0.9223, 0.9725, 0.8222], ["O", 0.156, 0.6453, 0.6358], ["O", 0.6753, 0.8027, 0.1855], ["O", 0.7859, 0.99, 0.4215], ["O", 0.9457, 0.7403, 0.0103], ["O", 0.2146, 0.9252, 0.8832], ["O", 0.1753, 0.7617, 0.3744], ["O", 0.81, 0.2792, 0.0191], ["Zr", 0.6388, 0.2308, 0.2804], ["O", 0.4965, 0.8463, 0.9804], ["O", 0.2283, 0.2939, 0.289], ["Nb", 0.1729, 0.7756, 0.7352], ["O", 0.0189, 0.9521, 0.4139], ["Zr", 0.4656, 0.2101, 0.0315], ["O", 0.4218, 0.9122, 0.174], ["O", 0.7835, 0.5848, 0.0964], ["O", 0.9869, 0.5164, 0.9851], ["O", 0.6196, 0.1862, 0.92], ["O", 0.7188, 0.369, 0.2321], ["Zr", 0.3849, 0.0629, 0.2688], ["Nb", 0.4747, 0.5823, 0.6996], ["Zr", 0.3454, 0.9475, 0.9987], ["Nb", 0.323, 0.3798, 0.8111], ["O", 0.3493, 0.864, 0.4906], ["Nb", 0.5247, 0.7827, 0.1468], ["O", 0.5581, 0.0506, 0.3329], ["O", 0.4377, 0.508, 0.8533], ["O", 0.5954, 0.1332, 0.1205], ["O", 0.144, 0.7078, 0.8853], ["O", 0.4554, 0.7181, 0.28], ["Nb", 0.8114, 0.283, 0.8394], ["O", 0.3804, 0.1729, 0.4205], ["Zr", 0.7223, 0.426, 0.0749], ["O", 0.5442, 0.3469, 0.4151], ["O", 0.3918, 0.0378, 0.6609]]}, "run_times": ["r²SCAN and HSE06 on the channel in our DFT code, 2 runs (3 to 12 atoms): 24 to 45 s each on 16 vCPUs (AMD EPYC, Intel Xeon).", "melt and quench of the film with PET-MAD, 16 runs (129 atoms): 1,500 to 3,827 s each on 4 vCPUs (AMD EPYC, Intel Xeon).", "relaxation of the sheet on the film with PET-MAD and D3, 16 runs (165 atoms): 243 to 749 s each on 4 vCPUs (AMD EPYC, Intel Xeon).", "r²SCAN+rVV10 relaxation of the stack in our DFT code, 16 runs (165 atoms): 70 to 288 s each on 16 vCPUs (AMD EPYC, Intel Xeon).", "melt, quench and vibrations of the glass with PET-MAD, on its energy's gradient, 6 runs (104 atoms): 2,337 to 2,603 s each on 4 vCPUs (Intel Xeon).", "r²SCAN relaxation of the glass in our DFT code, 6 runs (104 atoms): 203 to 690 s each on 16 vCPUs (AMD EPYC, Intel Xeon).", "levels of the glass in our DFT code, once with HSE06 and twice with dielectric-dependent PBE0, 6 runs (104 atoms): 228 to 450 s each on 16 vCPUs (AMD EPYC, Intel Xeon)."]}